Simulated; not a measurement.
{"formula": "UO2Cl2", "space_group": "Pnma", "property": "point defect", "of": {"defect": "Cl on O's site", "site": ["O", "4c", 0.2999, 0.25, 0.9449]}, "method": {"name": "HSE06 supercell at one k-point, with the atoms held where r²SCAN left them after a search in PBEsol, and corrected for its size", "program": "VASP 6.6.1, with our DFT code for the band gap and the permittivities, and pydefect 0.10.1 for the correction"}, "notes": ["Charges from +1 to −1 were calculated, in a supercell of 60 atoms whose images lie 10.3 Å apart. There, at one mean-value k-point, away from Γ, VASP relaxed eleven defect structures with PBEsol, and then, with r²SCAN, the best at each charge that the defect held. A relaxation stops, often at its first step in the second functional, once it is predicted to gain under 4 meV more in the first or 8 meV in the second, and that gain is counted. One that runs out of steps may have up to 50 meV left. The size correction (after Kumagai and Oba) uses a static permittivity of 5.3 to 14.3 by axis. Of two sites it is on the one that is lowest at a charge of +1, by 0.55 eV in PBEsol. Its other charges were started only there, and on another site its levels may differ.", "The remaining notes are on the crystal's structure and ground state.", "Where empty 5f levels set the gap, that in r²SCAN can be far narrower than a hybrid functional's, and we haven't tested it against measurement.", "With spin–orbit coupling a gap in r²SCAN is usually too narrow, so it needn't be nearer the real one than the gap without."], "caution": "Some of these results are doubtful; see the notes after them.", "values": {"stable_charges": null, "transition_levels": null}, "structure": {"cell": {"a": 5.792, "b": 8.471, "c": 8.79}, "sites": [["U", "4c", 0.0665, 0.25, 0.0699], ["O", "4c", 0.2999, 0.25, 0.9449], ["O", "4c", 0.3334, 0.25, 0.2908], ["Cl", "8d", 0.1824, 0.558, 0.1256]], "relaxed_in": "r²SCAN", "starting_structure": "a measured one from the Crystallography Open Database"}, "ground_state": {"method": "r²SCAN", "program": "our DFT code", "energy_above_hull_meV_per_atom": 0, "magnetic_order": "none"}, "notes_on_the_results": {"notes": ["VASP then ran HSE06 on three of the defect's structures and on the perfect cell, with the atoms held. Those are the states that were stable in r²SCAN or might become so, and the hybrid hasn't tested any other charge. The valence-band top is the perfect cell's highest level, moved by r²SCAN's step from its k-point to the true top, and the gap of 3.4 eV is HSE06's by our DFT code. These values leave out spin–orbit coupling, which narrows the ground state's gap by 0.34 eV.", "Its levels in HSE06 aren't settled, since not every run finished soundly.", "Counting from the valence-band top, the study from r²SCAN's energies, in the same gap, has (+1/0) at 1.44 eV; (0/−1) at 3.25 eV.", "These further numbers aren't settled. By HSE06's own states, at +1 and 0, (+1/0) lies 1.18 eV above the valence-band top."], "on_the_method": {"known_error": "This sort of defect wasn't checked systematically, but donors' levels deeper than 0.1 eV were 0.3 eV from measured ones on average, and anion vacancies' 0.5 eV."}}, "run_times": {"this_property": ["Our DFT code, r²SCAN single point (20 atoms, 24 k-points): 41 s on 4 vCPUs (AMD EPYC).", "Our DFT code, HSE06 single point with band energies (20 atoms, 36 k-points, bands at 3 k-points): 5.5 min on 16 vCPUs (Intel Xeon).", "Our DFT code, r²SCAN single point with band energies (20 atoms, 54 k-points, bands at 4 k-points): 10 s on 4 vCPUs (AMD EPYC).", "Our DFT code, r²SCAN DFPT Γ-point phonons, permittivity and Born charges with their ground state (20 atoms, 54 k-points, 96-point k-mesh for the field's response in a reduced basis): 18 min on 16 vCPUs (Intel Xeon).", "pydefect, finite-size charge corrections, 12 runs: 2 to 3 s each on 4 vCPUs (AMD EPYC), summing to 26 s.", "Its runs, timed or not, include those on the perfect crystal, and the semilocal search for the defect's structures."]}}